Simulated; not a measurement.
{"fragment": "CH3CCHC", "formula": "C4H4", "face": "CoSi₂(110)", "about": "Part of a network of reactions for the thermal atomic layer deposition of CoSi2 on itself. The slab was cut from the crystal at rev-vdW-DF2's lattice (a = 5.349 Å), and is 7.6 Å thick, with its lowest 60% of atoms held and Co and Si outermost. In rev-vdW-DF2 its surface energy is 16% above that of the lowest face that was tried, (111), at chemical potentials midway between those of the film's equilibria with its two neighbouring solids. In rev-vdW-DF2's tests of this slab with Cl, CO and an adatom, a finer k-mesh than the energies' moved an energy of adsorption by up to 0.03 eV (1.8%), a wider cell (where the site was the same) by 0.02 eV (1.3%), and more held layers by 0.03 eV (1.8%), where the percentages are of those energies' mean size.", "method": "Plane-wave PAW DFT. rev-vdW-DF2 made the structures and vibrations, from starts that learned potentials proposed, and r²SCAN+rVV10, optB88-vdW and RPBE are single points on those structures. optB88-vdW is close kin to rev-vdW-DF2, so their agreement shows little, and RPBE has no dispersion, so it binds large fragments too weakly. A star marks what is adsorbed. Each fragment is alone in its cell on a clean face, where a film that grows is crowded and rough. Energies are electronic, with no zero-point energy unless they say so. The slab is Co30Si60, with its lowest 54 atoms held, in a cell of 1.21 nm² by 25 Å, with a dipole correction. Its k-mesh is 2×2 shifted for structures and 3×3 shifted for energies, which are extrapolated from a Gaussian smearing of 0.2 eV. Each energy had a search for lower electronic states. rev-vdW-DF2's also tested for a magnet, and the other methods have spin only where it found one. Free molecules and solids were relaxed in rev-vdW-DF2 too, in cells and meshes of their own, and each method has one cutoff for them and the slab. Atoms count as bonded within 1.22 times the sum of their covalent radii plus 0.1 Å, and hollows of different stacking aren't told apart. Wavenumbers are with the slab held still, so by the reduced mass the stretch of a bond to one of its atoms is too low, by up to about half where that atom is much the lighter.", "search": "The learned potential PET-MAD relaxed 112 starts, which were made by docking it at random sites. It then tried 64 changes to the lowest. Another learned potential relaxed 144 more starts. DFT relaxed 5 of the proposed structures.", "known_errors": ["Against 9 binding energies of H, O and small molecules on Ru, Rh and Ir, derived from measurements, the mean absolute error was 0.33 eV (29% of the mean size) in rev-vdW-DF2, 0.49 (43%) in r²SCAN+rVV10, 0.33 (29%) in optB88-vdW and 0.29 (25%) in RPBE. In rev-vdW-DF2, all of them were too strong. RPBE's error is mostly that of NH₃ and two alkanes, which it binds too weakly or not at all. In rev-vdW-DF2, 7 differences between them of over 0.2 eV (0.61 on average) were 25% off, and 100% had the right sign. So rev-vdW-DF2 missed our pass mark (0.2 eV and 25%, with differences under 50% off and 85% right in sign). Trends between faces are barely tested. No measured case had a halogen, a precursor or a large ligand, or was on Mo or a compound.", "A random 75 early fragments were searched again, about three times as hard and from another seed. In rev-vdW-DF2 that found a state over 0.1 eV lower (3% of a mean formation energy) in 6 of them, by at most 0.8 eV. The larger ones among them had had about 50 to 65 starts on PET-MAD, where later ones have 112."], "first_starts_that_became_something_else_on_PET-MAD": {"cyclo[C(CH3)CCH]*": 7}, "formation_energy_eV": {"reaction": "4 CH4(g) → CH3CCHC* + 6 H2(g)", "rev-vdW-DF2": 4.17, "r²SCAN+rVV10": 4.62, "optB88-vdW": 4.15, "RPBE": 5.49, "range": "1.34 eV, 29% of their mean size (0.47 eV without RPBE)", "signs": "agree"}, "in_rev-vdW-DF2": {"bonded": "C to 1 Co and 1 Si; C to 2 Si", "bonds_to_the_slab_Å": {"C1–Si(s)": [1.86], "C1–Co(s)": [1.9], "C4–Si(s)": [1.94, 1.98]}, "own_bonds_Å": {"C1–C2": 1.36, "C2–H3": 1.1, "C2–C4": 1.48, "C4–C5": 1.52, "C5–H6": 1.1, "C5–H7": 1.1, "C5–H8": 1.1}, "bader_charge_e": -2.03, "bader_charges_e": {"C1": -0.97, "C2": -0.04, "H3": 0.04, "C4": -1.12, "C5": 0.03, "H6": 0.0, "H7": 0.01, "H8": 0.0}, "work_function_eV": {"clean": 5.09, "with_it": 4.85}, "d_band_centre_of_the_bonded_atoms_when_clean_eV": -1.17, "largest_move_of_a_slab_atom_Å": 0.22, "wavenumbers_cm-1": "144 167 208 239 282 391 431 447 490 625 770 902 1008 1057 1137 1201 1348 1424 1428 1441 2911 2962 2974 2992", "poses_and_their_eV_above_it_on_the_structures_mesh": [["C to 1 Co and 1 Si; C to 2 Si", 0.0], ["C to 2 Si; C to 1 Co and 1 Si", 0.17], ["C to 1 Co and 2 Si; C to 1 Co; C to 1 Co and 1 Si", 0.25], ["C to 1 Co and 1 Si (×2)", 0.29], ["C to 2 Co and 2 Si; C to 1 Co; C to 1 Co and 1 Si", 0.43]], "structure_Å": "C1 0.00 0.00 1.07; C2 -0.68 -1.00 1.69; H3 -1.52 -0.79 2.38; C4 -0.33 -2.41 1.41; C5 -0.19 -3.34 2.61; H6 0.01 -4.38 2.30; H7 0.65 -3.01 3.25; H8 -1.10 -3.34 3.22; Co(s) 1.57 0.06 0.01; Si(s) -0.39 1.56 0.14; Si(s) -1.60 -2.98 0.00; Si(s) 1.02 -2.20 0.04"}, "run_times": ["a search for a fragment's poses with the learned potential PET-MAD (98 atoms): 784 s on 16 vCPUs (AMD EPYC).", "relaxations with a learned potential, and not DFT (98 atoms): 31 s on one shared H100.", "rev-vdW-DF2 relaxation of a slab, 6 runs (90 to 98 atoms): 25 to 183 s each on 16 vCPUs (AMD EPYC).", "rev-vdW-DF2 single point on a slab, with a search for lower electronic states, 3 runs (90 to 98 atoms): 59 to 470 s each on 16 vCPUs (AMD EPYC, Intel Xeon).", "r²SCAN+rVV10 single point on a slab, with a search for lower electronic states, 2 runs (90 to 98 atoms): 132 to 295 s each on 16 vCPUs (AMD EPYC).", "optB88-vdW single point on a slab, with a search for lower electronic states, 2 runs (90 to 98 atoms): 49 to 154 s each on 16 vCPUs (AMD EPYC, Intel Xeon).", "RPBE single point on a slab, with a search for lower electronic states, 2 runs (90 to 98 atoms): 38 to 54 s each on 16 vCPUs (AMD EPYC).", "rev-vdW-DF2 force constants of an adsorbate by finite differences in the DFT code, 2 runs (98 atoms): 343 to 533 s each on 16 vCPUs (AMD EPYC)."]}